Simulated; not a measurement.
{"formula": "LiMnFeF6", "space_group": "P321", "property": "piezoelectric response", "method": {"name": "r²SCAN+U (U = 1.7 eV on Mn and 2.5 eV on Fe), from the Berry phases and stresses of strained cells, the Born charges and the vibrations at Γ, at 0 K, with those charges from Berry phases, and with the electronic permittivity in HSE06, in its magnetic order", "program": "dft", "known_error": "In our tests of r²SCAN on three crystals like wurtzite, d₃₃ was 2 to 20% from the measured one, and a soft crystal's coefficients, or those whose electrons' and atoms' parts largely cancel, can be much further off; none of those tests was on a magnet."}, "notes": ["Perturbation theory here doesn't take r²SCAN with spin, so the electronic permittivity, on which k² and g rest in part, is HSE06's. In our tests HSE06's electronic permittivity was 5% below the measured one in MnO, and 7 to 25% below PBEsol+U's in four oxides.", "The coefficients are the independent ones of one domain, in Voigt's notation, with x along a and y in the plane of a and b. e is for a held strain, and d for a free crystal. Both change sign in the inverted crystal.", "The remaining notes are on the crystal's structure and ground state.", "In our tests on five chlorides and bromides, the gap in r²SCAN with a U was up to 1.5 eV too narrow. We have tested no fluoride, whose gap may be several eV too narrow.", "r²SCAN+U can choose the wrong magnetic order, or give one to a crystal that really has none."], "caution": "The crystal's structure or ground state is in some doubt; see the notes after the results.", "structure": {"cell": {"a": 8.715, "c": 4.721}, "sites": [["Li", "3e", 0.2959, 0, 0], ["Mn", "3f", 0.6367, 0, 0.5], ["Fe", "1b", 0, 0, 0.5], ["Fe", "2d", "1/3", "2/3", 0.9997], ["F", "6g", 0.0993, 0.8849, 0.7271], ["F", "6g", 0.1213, 0.5415, 0.7697], ["F", "6g", 0.2213, 0.7689, 0.2265]], "relaxed_in": "r²SCAN+U (U = 1.7 eV on Mn and 2.5 eV on Fe)", "starting_structure": "a calculated one from the Materials Project"}, "values": {"largest_longitudinal_e_C_per_m2": 0.04, "largest_longitudinal_d_pC_per_N": 1.5, "largest_shear_d_pC_per_N": 6.6, "size_of_hydrostatic_d_pC_per_N": 0.0, "largest_longitudinal_g_mV_m_per_N": 19.8, "largest_thickness_coupling_k2_percent": 0.0, "largest_shear_thickness_coupling_k2_percent": 0.8, "largest_clamped_film_e31f_C_per_m2": 0.24, "largest_harvesting_figure_GPa": 0.82, "e_C_per_m2": {"e11": 0.04, "e14": 0.2}, "d_pC_per_N": {"d11": 1.5, "d14": 6.3}, "elastic_constants_GPa": {"C11": 113, "C12": 49.8, "C13": 54.3, "C33": 91.7, "C44": 36.5, "C14": -8.8}}, "ground_state": {"method": "r²SCAN+U", "program": "dft", "energy_above_hull_meV_per_atom": 12, "magnetic_order": "ferrimagnetic"}, "notes_on_the_results": {"notes": ["The longitudinal e is largest in size along a, at +0.04 C/m². Of that, −0.02 comes from the electrons with the atoms held, and +0.06 from the atoms' shifts, to which the vibration at 152 cm⁻¹ (78% F and 20% Mn, by kinetic energy) gives +0.07.", "A plate's most nearly longitudinal thickness vibration has a coupling k² of under 0.1%, however the plate is cut. A shear thickness vibration's k² is up to 0.8%, with the normal along (x, y, z) = (0.00, 0.77, 0.64). Its motion is along (x, y, z) = (1.00, 0.00, 0.00), with an e of 0.12 C/m² in size and a stiffness at zero field of 25.0 GPa. The static permittivity along that normal is 8.0.", "In a film that its substrate holds in the plane, the transverse coefficient e₃₁,f, which is the charge on its faces for a stretch in the plane, is up to 0.24 C/m² in size, with the film's normal along a. With that normal, e₃₁,f is −0.24 C/m² for a stretch along (x, y, z) = (0.00, 0.74, −0.68), against +0.17 for one across that. Of the −0.24, −0.04 comes from the electrons with the atoms held, and −0.20 from the atoms' shifts, to which the vibration at 264 cm⁻¹ (70% F, 16% Mn and 12% Li, by kinetic energy) gives −0.12. The harvesting figure e₃₁,f²/ε is up to 0.82 GPa, with the normal along a, where the film's relative permittivity is 8.2.", "In size, the largest longitudinal d is 1.5 pC/N, along a. The largest voltage coefficient g of a plate with electrodes on its faces, which is d over the free crystal's permittivity, both along its normal, is 19.8 mV m/N, along a. The largest shear coefficient of any cut is 6.6 pC/N in size, with the field along (x, y, z) = (0.00, −0.98, 0.22), and the shear in the plane normal to the field. The crystal isn't polar, so an equal pressure on all sides gives no polarisation.", "For comparison, the crystal was relaxed again and calculated wholly in PBEsol, with a U of 3.5 eV on Fe and 3.9 eV on Mn. Its volume there is 1.0% larger. Its gap on the k-mesh is then 2.13 eV. That gives a largest longitudinal e of 0.03 C/m² and d of 1.5 pC/N. That relaxation, and any run in PBEsol with phonons or Berry phases, count in this record's times, but not in its values.", "The remaining notes are on the crystal's structure and ground state.", "The crystal lies 12 meV per atom above another structure of this formula, one from the Materials Project in space group P321 too but with its atoms arranged differently."]}, "run_times": {"this_property": ["r²SCAN+U finite-difference Γ-point phonons with their ground state (27 atoms, 45 k-points, spin-polarised): 20 min on 16 vCPUs (Intel Xeon).", "r²SCAN+U single point with Berry-phase polarisation, 32 runs (27 atoms, spin-polarised): from 19 s (96 k-points) to 84 s (54 k-points) on 16 vCPUs, summing to 27 min.", "r²SCAN+U single point with Berry-phase polarisation (27 atoms, 54 k-points, spin-polarised): 50 s on 4 vCPUs (Intel Xeon).", "HSE06 single point (27 atoms, 16 k-points, spin-polarised): 65 s on 16 vCPUs (Intel Xeon).", "HSE06 DFPT permittivity and Born charges with their ground state (27 atoms, 16 k-points, further k-points of its own for the field's response, spin-polarised): 6.8 min on 32 vCPUs (Intel Xeon).", "PBEsol+U single point, 2 runs (27 atoms, spin-polarised): 13 s (36 k-points) and 2.0 min (180 k-points) on 4 vCPUs.", "PBEsol+U relaxation (27 atoms, 36 k-points, spin-polarised, 6 steps): 62 s on 4 vCPUs (Intel Xeon Platinum 8488C).", "PBEsol+U single point with band energies, 3 runs (27 atoms, 180 k-points, spin-polarised): from 2.2 min (bands at 55 k-points) to 3.1 min (bands at 42 k-points) on 4 vCPUs, summing to 7.8 min.", "PBEsol+U DFPT Γ-point phonons, permittivity and Born charges with their ground state (27 atoms, 45 k-points, further k-points of its own for the field's response, spin-polarised): 2.0 min on 16 vCPUs (AMD EPYC).", "PBEsol+U single point with Berry-phase polarisation, 3 runs (27 atoms, 54 k-points, spin-polarised): 31 to 43 s each on 4 vCPUs (Intel Xeon), summing to 1.9 min.", "PBEsol+U single point with Berry-phase polarisation, 2 runs (27 atoms, 54 k-points, spin-polarised): 21 to 24 s each on 16 vCPUs (Intel Xeon).", "Together these used 18 vCPU-hours."]}}